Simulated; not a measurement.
{"title": "Ti dissolved in Hf", "series": ["Guests in Hf, on the host's site", "Ti in elemental metals, on the host's site"], "method": "Plane-wave PAW DFT in our DFT code, in a neutral periodic cell of the ideal crystal, of fixed size, at 0 K, with no zero-point energy or spin–orbit coupling. The learned potential PET-MAD-S 1.6 proposed starting structures, and gives none of the values. r²SCAN relaxed them with quicker settings: a 2×2×2 k-mesh, a smearing of 0.2 eV, coarser grids, larger cores for a host's late metals, and plane waves that fade out around 390 eV. r²SCAN's energies are single points at those structures, on a 5×5×5 mesh (interpolated from a coarser one) with that cutoff at 390 eV and a search for lower electronic and magnetic states, and are extrapolated from a smearing of 0.1 eV to none. PBEsol, RPBE and optB86b-vdW gave single points on the coarse mesh, with spin only where r²SCAN has moments and with those structures stretched to each one's own lattice, and take r²SCAN's correction for the mesh.", "definitions": "A solution energy is that of putting one guest atom in the crystal, and is positive where that costs energy. The guest comes from hexagonal close-packed Ti. A removed host atom joins the host. A relaxation volume is by how much the defect would swell the crystal at a fixed shape (which the bulk modulus also assumes), from the cell's pressure. The strain energy is roughly what that swelling would take off the solution energy, and hasn't been taken off. A route's highest saddle includes the making of any vacancy, and so is its activation energy in equilibrium, along its easiest direction. Routes and sites that aren't listed aren't compared, and may be lower.", "known_errors": "These solution energies haven't been checked against measurements. In metals, solutes' activation energies by vacancies were on average 6% off the measured ones, and their differences 74%. That misses our mark for the differences. In tests, a final mesh 1.6 times as dense moved 9 solution energies by 0.03 eV on average (0.9% of their size, and 0.06 eV at most). Cells of twice the size moved 15 solution energies by 0.05 eV on average (1.4% of their size, and 0.19 eV at most). VASP in our DFT code's place moved 9 solution energies by 0.01 eV on average (0.3% of their size, and 0.03 eV at most).", "host": {"name": "Hf", "structure": "hexagonal close-packed", "space_group": "P6_3/mmc (194)", "r²SCAN lattice constants, Å": [3.199, 3.199, 5.047], "r²SCAN bulk modulus, GPa": 110, "supercell": "96 sites, at least 12.79 Å from their images"}, "sites": {"on the Hf site": {"solution energy, eV": {"r²SCAN": 0.15, "PBEsol": 0.15, "RPBE": 0.14, "optB86b-vdW": 0.15}, "agreement": "r²SCAN, PBEsol, RPBE and optB86b-vdW put it from 0.14 to 0.15 eV, a spread of 7% of r²SCAN's value.", "in r²SCAN": {"guest's nearest atoms' distances, Å": {"Hf": [3.09, 3.09, 3.09, 3.09, 3.09, 3.1, 3.17, 3.17, 3.18, 3.18, 3.18, 3.18]}, "guest's moment, μB": 0.0, "relaxation volume, Å³": -4.8, "those distances in the perfect crystal, Å": {"Hf": [3.13, 3.13, 3.13, 3.13, 3.13, 3.13, 3.2, 3.2, 3.2, 3.2, 3.2, 3.2]}, "guest's distance from the site, Å": 0.0, "largest move of a host atom, Å": 0.04, "strain energy of the fixed cell, eV": 0.0, "atoms around the guest (x y z from it, Å)": "Hf -1.58 -0.91 -2.50; Hf 0.00 1.82 -2.50; Hf 0.00 1.82 2.50; Hf 1.58 -0.91 -2.50; Hf -1.57 -0.91 2.50; Hf 1.58 -0.91 2.50; Hf 1.58 -2.75 0.00; Hf 3.17 0.01 0.00; Hf 1.59 2.75 0.00; Hf -1.58 -2.75 0.00; Hf -3.18 0.01 0.00; Hf -1.60 2.74 0.00"}}}, "compared": {"each route's highest saddle over the guest on its lowest site, eV": {"by vacancies": {"r²SCAN": 3.43, "PBEsol": 3.33, "RPBE": 3.16, "optB86b-vdW": 3.3}}}, "run_times": ["r²SCAN relaxation of the perfect supercell, in our DFT code (96 atoms): 105 s on 16 vCPUs (AMD EPYC).", "r²SCAN single points at the full cutoff, on the fine mesh with a search for lower electronic states, and on the coarse mesh, in our DFT code (96 atoms): 1,167 s on 32 vCPUs (AMD EPYC).", "single points in PBEsol, RPBE, optB86b-vdW, in our DFT code (96 atoms): 333 s on 8 vCPUs (AMD EPYC).", "relaxations of a reference crystal or molecule in each functional, in our DFT code, 4 runs (2 atoms): 6 to 14 s each on 8 vCPUs (AMD EPYC).", "a search for single sites' forms with the learned potential PET-MAD-S 1.6, which only proposes structures (96 atoms): 50 s on 4 vCPUs (AMD EPYC).", "r²SCAN relaxations of one site, in our DFT code (96 atoms): 686 s on 8 vCPUs (Intel Xeon).", "r²SCAN single points at the full cutoff, on the fine mesh with a search for lower electronic states, and on the coarse mesh, in our DFT code (96 atoms): 62 s on one H100.", "single points in PBEsol, RPBE, optB86b-vdW, in our DFT code (96 atoms): 14 s on one H100."]}